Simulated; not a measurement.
{"formula": "NH4AlF4", "space_group": "P4_2/mbc", "property": "electric field gradients and quadrupole couplings", "method": {"name": "r²SCAN+rVV10", "program": "dft", "known_error": "In our tests on 74 crystals, 83 quadrupole couplings of various elements lay typically 10% from the measured ones, and within 25% four times in five, though small ones can be far off."}, "notes": ["The gradients are for atoms at rest. Vzz is the tensor's principal value of largest size. A coupling is the size of eQVzz/h, for the isotope's tabulated quadrupole moment Q (Stone, IAEA, INDC(NDS)-0833, 2021). A site's number counts its element's sites in the structure's order.", "Our tests had no ²H, and no ¹⁴N in a molecule. Where water or a CH₃, NH₃ or NH₄ group turns, a measured coupling is an average, and can be far smaller.", "The remaining notes are on the crystal's structure and ground state.", "The gap in r²SCAN+rVV10 is typically 20 to 30% too narrow, by our tests."], "values": {"sites": {"N": {"Vzz_1e21_V_per_m2": 0.023, "asymmetry": 0.0, "isotope": "14N", "quadrupole_coupling_size_MHz": 0.011, "highest_NQR_line_MHz": 0.008}, "H": {"Vzz_1e21_V_per_m2": 2.84, "asymmetry": 0.02, "isotope": "2H", "quadrupole_coupling_size_MHz": 0.196, "highest_NQR_line_MHz": 0.148}, "Al": {"Vzz_1e21_V_per_m2": -1.96, "asymmetry": 0.03, "Vzz_axis": "along c (towards a neighbouring F)", "isotope": "27Al", "quadrupole_coupling_size_MHz": 6.94, "highest_NQR_line_MHz": 2.08}, "F1": {"Vzz_1e21_V_per_m2": 5.36, "asymmetry": 0.69}, "F2": {"Vzz_1e21_V_per_m2": 11.1, "asymmetry": 0.08}}}, "structure": {"cell": {"a": 5.016, "c": 12.609}, "sites": [["N", "4b", 0, 0, 0.25], ["H", "16i", 0.0013, 0.1684, 0.2033], ["Al", "4c", 0, 0.5, 0], ["F", "8f", 0, 0.5, 0.1407], ["F", "8h", 0.1958, 0.1962, 0]], "relaxed_in": "r²SCAN+rVV10", "starting_structure": "a measured one from the Crystallography Open Database"}, "ground_state": {"method": "r²SCAN+rVV10", "program": "dft", "energy_above_hull_meV_per_atom": 0, "magnetic_order": "none"}, "notes_on_the_results": {"notes": ["By Löwdin's projections, Al's p orbital along the axis of Vzz holds 0.37 electrons, and the two across it 0.36 each on average. These counts move charge from anions to cations, so they compare only between sites with like neighbours, and to about 0.03 electron. In our tests an imbalance of under 0.2 electron followed the gradient poorly."]}, "run_times": {"this_property": ["r²SCAN+rVV10 single point with electric field gradients (40 atoms, 128 k-points): 7 s on 16 vCPUs (AMD EPYC).", "r²SCAN+rVV10 single point (40 atoms, 128 k-points): 10 s on 16 vCPUs (AMD EPYC).", "Together these used 4.5 vCPU-minutes."]}}